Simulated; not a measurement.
{"formula": "LaCu2Zn", "space_group": "P6_3/mmc", "property": "Bader charges", "method": {"name": "r²SCAN, with Bader's analysis of the density", "program": "our DFT code", "known_error": "In our tests on over 100 crystals, our DFT code's and VASP's mean charges of an element differed by 0.01 e in the median, and by about 0.3 e at most, in perchlorates, where our DFT code's match a calculation with all the electrons."}, "notes": ["A Bader charge is not an oxidation state: in a salt it's usually smaller, and in an alloy it also counts how the atoms share the space.", "Our own script averages the atoms' charges, and gives any maximum of the density on a bond between two like atoms of a non-metal or metalloid to those atoms.", "Electrons between the atoms, as in an electride, count as an atom's unless the density has a maximum there."], "values": {"mean_charges_e": {"La": 1.35, "Cu": -0.58, "Zn": -0.19}, "mean_basin_volumes_Å3": {"La": 24.4, "Cu": 17.5, "Zn": 17.8}}, "structure": {"cell": {"a": 4.287, "c": 9.679}, "sites": [["La", "2c", "1/3", "2/3", 0.25], ["Cu", "4f", "1/3", "2/3", 0.5477], ["Zn", "2a", 0, 0, 0]], "relaxed_in": "r²SCAN", "starting_structure": "a calculated one from the Alexandria database"}, "ground_state": {"method": "r²SCAN", "program": "our DFT code", "energy_above_hull_meV_per_atom": 17, "magnetic_order": "none"}, "run_times": {"this_property": ["Our DFT code, r²SCAN single point with Bader charges (8 atoms, 720 k-points): 25 s on 4 vCPUs (AMD EPYC)."]}}